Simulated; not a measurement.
{"formula": "Li2Be2O3", "space_group": "C2/c", "property": "band gap", "method": {"name": "HSE06, without phonons or spin–orbit coupling, but for the values that name the coupling", "program": "dft", "known_error": "In our tests on four oxides of alkali or alkaline-earth metals to which it gave over 4 eV, HSE06 was 1.0 to 1.7 eV narrower than the measured band gap."}, "notes": ["In hindsight, the tests on four oxides probably overstate HSE06's error by about a fifth, since for Li₂O and CaO they set its indirect gap against a measured one that is probably direct. With its direct gaps for those two, HSE06 is about 0.8 to 1.35 eV too narrow."], "structure": {"cell": {"a": 10.525, "b": 9.002, "c": 4.77, "beta": 116.23}, "sites": [["Li", "4e", 0, 0.0758, 0.25], ["Li", "4e", 0, 0.7832, 0.25], ["Li", "8f", 0.0876, 0.4126, 0.6199], ["Be", "8f", 0.1809, 0.2366, 0.2586], ["Be", "8f", 0.209, 0.0752, 0.7959], ["O", "8f", 0.1227, 0.3851, 0.0564], ["O", "8f", 0.1459, 0.2173, 0.5574], ["O", "8f", 0.149, 0.0771, 0.0678]], "relaxed_in": "r²SCAN", "starting_structure": "a calculated one from the Alexandria database"}, "values": {"band_gap_eV": 8.47, "gap_type": "direct", "valence_top_at": "Γ", "conduction_bottom_at": "Γ", "least_direct_gap_eV": 8.47, "band_gap_with_spin_orbit_eV": 8.47}, "ground_state": {"method": "r²SCAN", "program": "dft", "energy_above_hull_meV_per_atom": 9, "band_gap_eV": 7.46, "magnetic_order": "none"}, "notes_on_the_results": {"notes": ["Spin–orbit coupling doesn't change the gap in r²SCAN on this structure, and so is taken not to change HSE06's."]}, "run_times": {"this_property": ["HSE06 single point with band energies (28 atoms, 24 k-points, bands at 1 k-point): 8 s on 16 vCPUs (AMD EPYC).", "r²SCAN+SOC single point with band energies (28 atoms, 45 k-points, with a search for the band edges over many further k-points): 14 s on 16 vCPUs (Intel Xeon).", "Together these used 5.9 vCPU-minutes.", "Of these, the runs added for a study of the band edges with spin–orbit coupling (methods run: r²SCAN+SOC) used 3.7 vCPU-minutes.", "A calculation may also rest on runs that weren't added for it."]}}